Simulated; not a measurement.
{"formula": "SrNd2Al2O7", "space_group": "I4/mmm", "property": "band gap", "method": {"name": "HSE06, without phonons or spin–orbit coupling", "program": "our DFT code", "known_error": "In our tests on crystals other than halides to which it gave 4 to 6 eV, HSE06 missed 14 measured band gaps by 0.4 eV on average, nearly always too narrow, and 28 edges of absorption by as much, either way."}, "notes": ["Real 4f levels can lie within the gap, and absorb light below it.", "Coordinates of k are in the reciprocal axes of the conventional cell.", "The remaining notes are on the crystal's structure and ground state.", "Nd is calculated as trivalent, with its 4f electrons held in the core, so their moment and levels are left out. Its PAW file is pslibrary's, regenerated with an added f projector that was set by agreement with VASP."], "values": {"band_gap_eV": 4.73, "gap_type": "indirect", "valence_top_at": "zone-boundary point k = (0.5, 0.5, 0.5)", "conduction_bottom_at": "zone-boundary point k = (0, 0, 1)", "least_direct_gap_eV": 5.12, "least_direct_gap_at": "zone-boundary point k = (0, 0, 1)"}, "structure": {"cell": {"a": 3.725, "c": 20.225}, "sites": [["Sr", "2a", 0, 0, 0], ["Nd", "4e", 0, 0, 0.1806], ["Al", "4e", 0, 0, 0.4084], ["O", "2b", 0, 0, 0.5], ["O", "4e", 0, 0, 0.2984], ["O", "8g", 0, 0.5, 0.1013]], "relaxed_in": "r²SCAN", "starting_structure": "a calculated one, made by putting other elements into a structure from the Materials Project or the Crystallography Open Database and relaxing it with the learned potential PET-OMat"}, "ground_state": {"method": "r²SCAN", "program": "our DFT code", "energy_above_hull_meV_per_atom": 0, "band_gap_eV": 3.77, "magnetic_order_without_4f_moments": "none"}, "run_times": {"this_property": ["Our DFT code, HSE06 single point with band energies (12 atoms, 49 k-points, bands at 5 k-points): 39 s on 16 vCPUs (Intel Xeon)."]}}